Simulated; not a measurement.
{"series": "A radical breaks one of a surface atom's bonds (the etchant: F; the surface: Si₀.₅Ge₀.₅(100)-(2×1), with one F on each dimer atom; the site: 1; the atom's end groups at first: F; the atom that the radical attacks: the reacting one; the kind of bond: one to the solid; the earlier steps' gas: F₂)", "what_changes": "the number of earlier steps on that atom, and where an atom has unlike bonds the one that breaks", "about": "These values are gathered from the members' own records, and the series may have further members that aren't given here. A pair of members is compared in the methods that have both. The methods disagree on it if two put it in opposite orders, each by more than any stated margin, and it's otherwise too close to tell if one is within that margin. Signs are counted likewise. A percentage is null where the mean size is within the margin. Agreement between methods doesn't show that they're right.", "quantities": [{"quantity": "the largest rise on the whole way from the reactants to the products, any desorption included, in eV", "methods_and_checks": ["Plane-wave PAW DFT on slabs in the DFT code, with no zero-point terms. A learned potential proposed the structures, r²SCAN+rVV10 converged them, and any other method is a single point on those. For five abstractions of H from silanes and germane by H or Br atoms in the gas, whose measured activation energies are 0.03 to 0.22 eV, r²SCAN+rVV10 and HSE06-D3(BJ) gave no barrier, and CCSD(T) on r²SCAN+rVV10's paths was 67% too low, so all missed our mark. The highest step of one atom's removal didn't predict the measured activation energies of eight whole etches of Si and SiO₂, and missed our mark. Three of those, all by halogens or their atoms, had a stage for which no path to a stable product was found, and the other five were off by 0.8 eV on average (about 80%). RPBE has no dispersion term, so can put a state that dispersion binds, as it does a large adsorbed molecule, far too high. The methods' agreement is therefore also counted without it. A value “on a cluster” is a hybrid's on the slab, corrected to the named method on a cluster that is cut from it, and so isn't independent of that hybrid's."], "members": [{"member": "0, (*Ge)₂(*SiF)GeF, bond to *Ge (a back bond)", "note": "Its radical was led past another atom, on which a free one would probably rest."}, {"member": "0, (*Ge)₂(*SiF)GeF, bond to *SiF (a dimer bond)", "note": "Its own record lists a doubt. A search for the etchant's first reaction there has a record of its own. One of its states has partly filled levels, and so no true spin state. Its saddle comes after the etchant has bound, which it did with no barrier. Its path was found by leading the etchant in along one line, and a free one may react elsewhere first.", "r²SCAN+rVV10": 0.29, "HSE06-D3(BJ)": 0.22, "rev-vdW-DF2": 0.36, "RPBE": 0.37}, {"member": "2, (*Ge)GeF₃, bond to *Ge (a back bond)", "note": "No saddle was found. Its own record lists a doubt. Earlier steps left its group in a pit, and the value includes the relief of any strain there. Its path was found by leading the etchant in along one line, and a free one may react elsewhere first.", "r²SCAN+rVV10": 0.65, "HSE06-D3(BJ)": 0.51, "rev-vdW-DF2": 0.44, "RPBE": 0.0, "ωB97M-V on a cluster": 0.55}], "agreement": {"margin": 0.03, "all methods but RPBE and ωB97M-V on a cluster": {"on_each_member's_sign": {"agree": 2, "disagree": 0}, "on_each_pair's_order": {"agree": 1, "disagree": 0}}, "all methods": {"on_each_member's_sign": {"agree": 1, "disagree": 0, "too_close_to_tell": 1}, "on_each_pair's_order": {"agree": 0, "disagree": 1}}, "HSE06-D3(BJ) against r²SCAN+rVV10": {"on_each_member's_sign": {"agree": 2, "disagree": 0}, "on_each_pair's_order": {"agree": 1, "disagree": 0}, "mean_difference": -0.105, "mean_absolute_difference_as_percent_of_the_mean_size": 22.3, "mean_absolute_difference_in_changes_between_members_as_percent_of_their_mean_size": 19.4}, "rev-vdW-DF2 against r²SCAN+rVV10": {"on_each_member's_sign": {"agree": 2, "disagree": 0}, "on_each_pair's_order": {"agree": 1, "disagree": 0}, "mean_difference": -0.07, "mean_absolute_difference_as_percent_of_the_mean_size": 29.8, "mean_absolute_difference_in_changes_between_members_as_percent_of_their_mean_size": 77.8}, "RPBE against r²SCAN+rVV10": {"on_each_member's_sign": {"agree": 1, "disagree": 0, "too_close_to_tell": 1}, "on_each_pair's_order": {"agree": 0, "disagree": 1}, "mean_difference": -0.285, "mean_absolute_difference_as_percent_of_the_mean_size": 77.7, "mean_absolute_difference_in_changes_between_members_as_percent_of_their_mean_size": 202.8}}}, {"quantity": "the reaction energy, in eV", "methods_and_checks": ["Plane-wave PAW DFT on slabs in the DFT code, with no zero-point terms. A learned potential proposed the structures, r²SCAN+rVV10 converged them, and any other method is a single point on those. For five abstractions of H from silanes and germane by H or Br atoms in the gas, whose measured activation energies are 0.03 to 0.22 eV, r²SCAN+rVV10 and HSE06-D3(BJ) gave no barrier, and CCSD(T) on r²SCAN+rVV10's paths was 67% too low, so all missed our mark. The highest step of one atom's removal didn't predict the measured activation energies of eight whole etches of Si and SiO₂, and missed our mark. Three of those, all by halogens or their atoms, had a stage for which no path to a stable product was found, and the other five were off by 0.8 eV on average (about 80%). RPBE has no dispersion term, so can put a state that dispersion binds, as it does a large adsorbed molecule, far too high. The methods' agreement is therefore also counted without it. A value “on a cluster” is a hybrid's on the slab, corrected to the named method on a cluster that is cut from it, and so isn't independent of that hybrid's."], "members": [{"member": "0, (*Ge)₂(*SiF)GeF, bond to *Ge (a back bond)", "note": "Its own record lists a doubt.", "r²SCAN+rVV10": -3.14, "HSE06-D3(BJ)": -2.83, "rev-vdW-DF2": -3.36, "RPBE": -2.88, "ωB97M-V on a cluster": -2.97}, {"member": "0, (*Ge)₂(*SiF)GeF, bond to *SiF (a dimer bond)", "note": "Its own record lists a doubt. A search for the etchant's first reaction there has a record of its own. One of its states has partly filled levels, and so no true spin state.", "r²SCAN+rVV10": -3.27, "HSE06-D3(BJ)": -3.03, "rev-vdW-DF2": -3.38, "RPBE": -2.84, "ωB97M-V on a cluster": -3.1}, {"member": "2, (*Ge)GeF₃, bond to *Ge (a back bond)", "note": "Its own record lists a doubt. Earlier steps left its group in a pit, and the value includes the relief of any strain there.", "r²SCAN+rVV10": -2.67, "HSE06-D3(BJ)": -2.67, "rev-vdW-DF2": -3.0, "RPBE": -3.73, "ωB97M-V on a cluster": -2.7}], "agreement": {"margin": 0.03, "all methods but RPBE and ωB97M-V on a cluster": {"on_each_member's_sign": {"agree": 3, "disagree": 0}, "on_each_pair's_order": {"agree": 2, "disagree": 0, "too_close_to_tell": 1}}, "all methods": {"on_each_member's_sign": {"agree": 3, "disagree": 0}, "on_each_pair's_order": {"agree": 0, "disagree": 3}}, "HSE06-D3(BJ) against r²SCAN+rVV10": {"on_each_member's_sign": {"agree": 3, "disagree": 0}, "on_each_pair's_order": {"agree": 3, "disagree": 0}, "mean_difference": 0.183, "mean_absolute_difference_as_percent_of_the_mean_size": 6.1, "mean_absolute_difference_in_changes_between_members_as_percent_of_their_mean_size": 51.7}, "rev-vdW-DF2 against r²SCAN+rVV10": {"on_each_member's_sign": {"agree": 3, "disagree": 0}, "on_each_pair's_order": {"agree": 2, "disagree": 0, "too_close_to_tell": 1}, "mean_difference": -0.22, "mean_absolute_difference_as_percent_of_the_mean_size": 7.3, "mean_absolute_difference_in_changes_between_members_as_percent_of_their_mean_size": 36.7}, "RPBE against r²SCAN+rVV10": {"on_each_member's_sign": {"agree": 3, "disagree": 0}, "on_each_pair's_order": {"agree": 0, "disagree": 3}, "mean_difference": -0.123, "mean_absolute_difference_as_percent_of_the_mean_size": 19.3, "mean_absolute_difference_in_changes_between_members_as_percent_of_their_mean_size": 248.3}, "ωB97M-V on a cluster against r²SCAN+rVV10": {"on_each_member's_sign": {"agree": 3, "disagree": 0}, "on_each_pair's_order": {"agree": 3, "disagree": 0}, "mean_difference": 0.103, "mean_absolute_difference_as_percent_of_the_mean_size": 4.1, "mean_absolute_difference_in_changes_between_members_as_percent_of_their_mean_size": 33.3}}}]}